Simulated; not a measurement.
{"formula": "ZnInGaO4", "space_group": "R3m", "property": "a dopant's or impurity's charge states, levels and formation energy", "of": {"defect": "Mn on Zn's site"}, "series": ["Guests on Zn's site in ZnInGaO4 (R3m)", "Mn on Zn's site in different crystals"], "results": {"r²SCAN": {"method": {"name": "r²SCAN supercell at one k-point, searched from several starting structures in PBEsol, corrected for its size, and set against HSE06's band edges, with the energies of the states that are stable or nearly so from a larger supercell of 175 atoms", "program": "VASP 6.6.1 for the supercells and the alignment of the band edges, and our DFT code for the host's permittivities, gap in HSE06 and competing phases, with our own scripts for the search, the relaxations and the size correction", "known_error": "As it's run here, against 45 measured levels of 3d metals on a site (19 in Si or Ge), this method was 0.21 eV off on average, or 17% of the gap (101% at worst), and mostly too high, where guessing mid-gap is 24% off. Any that it didn't find in the gap (8) count as at its edge. That missed our pass mark, since it often mistook the change from one guest to another. As it's run here, 30 levels of 3d metals were 0.19 eV from measured ones on average, or 22% of their mean depth, and mostly too high. Any that it didn't find in the gap (1) count as at its edge. The tests of the method as it's run here weren't blind: the calculation, and our rules for which values count, were refined after results on those cases had been seen, though nothing was fitted to them. With earlier builds and no larger supercell, a blind test passed our mark on 28 levels of Ti to Cu, nearly all in tetrahedral semiconductors, whose depths were 0.18 eV from measured ones on average (21% of the mean depth), though both in gaps of over 3.5 eV were 0.8 eV too high. Formation energies were checked only for 8 interstitial 3d metals in Si, and were 0.43 eV (16%) from measured ones on average, and mostly too low.", "formation_energies": "They are VASP's, all lowered by 0.05 eV, which is our DFT code's difference from it on single points at a charge of +1, each with its own elements. That is because VASP's PAW files here are lighter. At a charge of +3 the shifted energy still lies about 0.20 eV above our DFT code's."}, "values": {"host_band_gap_in_HSE06_eV": 3.03, "stable_charges": [3, 2, 1, 0], "further_charges_may_be_stable": true, "transition_levels": [{"charges": "+3/+2", "above_valence_band_eV": 0.86, "below_conduction_band_eV": 2.16}, {"charges": "+2/+1", "above_valence_band_eV": 1.23, "below_conduction_band_eV": 1.8}, {"charges": "+1/0", "above_valence_band_eV": 2.53, "below_conduction_band_eV": 0.5}], "formation_energy_with_fermi_level_at_valence_band_top_eV": {"+3": -4.55, "+2": -3.68, "+1": -2.45, "0": 0.08}, "formation_energy_with_fermi_level_in_mid_gap_eV": -0.94, "growth_for_these_energies": {"favours_the_defect": "most", "chemical_potentials_from_elements_at_0_K_eV": {"Mn": -0.93, "Zn": -0.21}, "in_equilibrium_with": ["the phases into which the crystal would decompose, in its place", "solid InO from Alexandria", "solid ZnO from the Materials Project", "solid In₂O₃ from the Materials Project", "solid Mn₃O₄"]}, "unpaired_electrons": {"+3": 2, "+2": 3, "+1": 4, "0": 5}, "capture_of_a_carrier": {"charge_before": 2, "captures": "electron", "zero_phonon_line_eV": 1.8, "relaxation_energy_eV": 1.05, "mean_phonon_energy_meV": 68, "huang_rhys_factor": 15.6, "classical_barrier_to_nonradiative_capture_eV": 0.13, "emission_peak_if_radiative_eV": 0.74, "emission_width_at_300_K_eV": 0.68}}, "bader_charges": {"method": "Bader's partition of r²SCAN's density in our DFT code, on VASP's structures and spins, in units of e. They are usually much smaller than formal charges.", "by_the_cell's_charge": {"+3": {"guest": 2.02, "atom_that_it_replaces": 1.32, "nearest_neighbours": [{"element": "O", "count": 4, "mean_charge": -1.07, "in_the_perfect_crystal": -1.31}]}, "+2": {"guest": 1.93, "atom_that_it_replaces": 1.32, "nearest_neighbours": [{"element": "O", "count": 5, "mean_charge": -1.21, "in_the_perfect_crystal": -1.31}]}, "+1": {"guest": 1.77, "atom_that_it_replaces": 1.32, "nearest_neighbours": [{"element": "O", "count": 5, "mean_charge": -1.28, "in_the_perfect_crystal": -1.31}]}, "0": {"guest": 1.47, "atom_that_it_replaces": 1.32, "nearest_neighbours": [{"element": "O", "count": 5, "mean_charge": -1.34, "in_the_perfect_crystal": -1.31}]}}}, "second_code": {"method": "Our DFT code repeated the stable states in r²SCAN as single points on VASP's structures and spins, with its own PAW files and its own energies of the elements. It then searched each for a lower electronic state, with the spin free and the atoms held. The structures, the band edges, any change in a larger supercell and any hydrogen-like estimate are taken from the first calculation, so those aren't checked.", "levels_above_valence_band": {"(+3/+2)": {"VASP_eV": 0.86, "dft_eV": 0.98, "difference_as_percent_of_the_gap": 3.7}, "(+2/+1)": {"VASP_eV": 1.23, "dft_eV": 1.32, "difference_as_percent_of_the_gap": 2.8}, "(+1/0)": {"VASP_eV": 2.53, "dft_eV": 2.6, "difference_as_percent_of_the_gap": 2.2}}, "formation_energy_from_the_elements_in_mid_gap": {"VASP_eV": -1.6, "dft_eV": -1.66, "difference_as_percent": -3.3}, "search_by_charge": {"+3": "It found no state more than 0.05 eV lower.", "+2": "It found no state more than 0.05 eV lower.", "+1": "It found no state more than 0.05 eV lower.", "0": "It found no state more than 0.05 eV lower."}}}, "HSE06": {"method": {"name": "HSE06 supercell at one k-point, with the atoms relaxed from where r²SCAN left them after a search in PBEsol, and also from where the other hybrid did, and corrected for its size, with r²SCAN's changes of energy in a larger supercell of 175 atoms", "program": "Our DFT code, after the semilocal runs in VASP 6.6.1, with our own scripts for the search, the relaxations and the size correction", "known_error": "As it's run here, against 45 measured levels of 3d metals on a site (19 in Si or Ge), this method was 0.18 eV off on average, or 16% of the gap (101% at worst), where guessing mid-gap is 24% off. Any that it didn't find in the gap (7) count as at its edge. That missed our pass mark, since it often mistook the change from one guest to another. As it's run here, 30 levels of 3d metals were 0.18 eV from measured ones on average, or 21% of their mean depth. Any that it didn't find in the gap (5) count as at its edge. The tests of the method as it's run here weren't blind: the calculation, and our rules for which values count, were refined after results on those cases had been seen, though nothing was fitted to them."}, "values": {"host_band_gap_eV": 3.06, "stable_charges": [3, 2, 1, 0], "transition_levels": [{"charges": "+3/+2", "above_valence_band_eV": 0.51, "below_conduction_band_eV": 2.55}, {"charges": "+2/+1", "above_valence_band_eV": 0.74, "below_conduction_band_eV": 2.32}, {"charges": "+1/0", "above_valence_band_eV": 2.21, "below_conduction_band_eV": 0.85}], "capture_of_a_carrier": {"charge_before": 0, "captures": "hole", "zero_phonon_line_eV": 2.21, "relaxation_energy_eV": 1.43, "mean_phonon_energy_meV": 55, "huang_rhys_factor": 26.1, "classical_barrier_to_nonradiative_capture_eV": 0.11, "emission_peak_if_radiative_eV": 0.78, "emission_width_at_300_K_eV": 0.74}}}, "DD-RSH-CAM": {"method": {"name": "DD-RSH-CAM supercell at one k-point, with the atoms relaxed from where r²SCAN left them after a search in PBEsol, and corrected for its size, with r²SCAN's changes of energy in a larger supercell of 175 atoms", "program": "Our DFT code, after the semilocal runs in VASP 6.6.1, with our own scripts for the search, the relaxations and the size correction", "known_error": "As it's run here, against 42 measured levels of 3d metals on a site (19 in Si or Ge), this method was 0.23 eV off on average, or 19% of the gap (89% at worst), where guessing mid-gap is 24% off. Any that it didn't find in the gap (7) count as at its edge. That missed our pass mark, since it often mistook the change from one guest to another. It gave no value for 3 more. As it's run here, 27 levels of 3d metals were 0.44 eV from measured ones on average, or 51% of their mean depth. We count that as a miss. Any that it didn't find in the gap (7) count as at its edge. It gave no value for 3 more, which may be the harder ones. The tests of the method as it's run here weren't blind: the calculation, and our rules for which values count, were refined after results on those cases had been seen, though nothing was fitted to them."}, "values": {"host_band_gap_eV": 4.49, "stable_charges": null, "transition_levels": [{"charges": "+2/+1", "above_valence_band_eV": null, "below_conduction_band_eV": null}, {"charges": "+1/0", "above_valence_band_eV": null, "below_conduction_band_eV": null}]}}}, "agreement": "The functionals r²SCAN and HSE06 agree that this defect can turn positive (a donor level), and that it is stable at a charge of +3, +2, +1 and 0. A level counts here however deep it is, and needn't dope the crystal. Further charges may be stable in r²SCAN. The defect has no settled list of charges in DD-RSH-CAM. Of the levels that can be compared, (+2/+1) differs most: r²SCAN and HSE06 put it 41% and 24% of the way up their gaps, and differ by 17% of the gap. Levels that aren't settled in DD-RSH-CAM are left out of this comparison, and may differ more. These results aren't independent: the hybrids start from r²SCAN's structures and spins, or from each other's, and try no other charge, and r²SCAN takes HSE06's band edges. At a charge of +5 their spins differ, with a net moment of 0 μB in r²SCAN, 4 μB in HSE06 and 4 μB in DD-RSH-CAM.", "formation_energy_from_the_elements_in_mid_gap": {"about": "The guest comes from its element at 0 K, and any atom that it replaces returns to its own, so no compound limits their chemical potentials. The Fermi level is in the middle of HSE06's gap, and each method has its own lowest charge there. The elements have r²SCAN's structures and magnetic orders in each method, but for weak moments and moves worth under 0.05 eV, and any change that r²SCAN found in a larger supercell is added in each. Unless it's noted otherwise, the r²SCAN and rev-vdW-DF2 values are VASP's, shifted by our DFT code's difference from it on single points in r²SCAN. The HSE06 value comes from the same code and supercells as its levels, with no dispersion forces. The rev-vdW-DF2 value comes from single points in VASP on r²SCAN's structures and spins, at each charge within 0.5 eV of the lowest in r²SCAN. HSE06's and rev-vdW-DF2's formation energies haven't been checked against measurements. The charge in mid-gap is +1 in r²SCAN, +1 in HSE06, +2 in rev-vdW-DF2. HSE06's value rests on elemental Mn, and a hybrid is poorly suited to a magnetic metal.", "r²SCAN": {"program": "VASP, shifted towards our DFT code", "charge": 1, "energy_eV": -1.66}, "HSE06": {"program": "our DFT code", "charge": 1, "energy_eV": -1.88, "by_charge_with_fermi_level_at_valence_band_top_eV": {"+3": -4.66, "+2": -4.14, "+1": -3.4, "0": -1.2}}, "rev-vdW-DF2": {"program": "VASP, shifted towards our DFT code", "charge": 2, "energy_eV": -1.21}, "agreement": {"on_the_sign": "they agree", "spread_eV": 0.67, "spread_as_percent_of_the_mean_size": 42}}, "explaining_quantities": {"about": "These are for the first supercell, and the charges that came out stable, except those whose energy is only an estimate. Each functional relaxes from the last one's structure, and stops once it's predicted to gain under 8 meV more (16 in r²SCAN, after its first step), so distances may be a few hundredths of an Å off its own minimum, or still the last one's. One k-point can split bonds that should be equal, by as much as 6% for a soft centre in a narrow gap, and so a splitting of that size doesn't show a real distortion. A guest's move off its site may be false too. Orbitals are Kohn–Sham ones at the supercell's one k-point, which misses the band edges, and count from that functional's own valence-band top with no correction for the cell's charge, so they aren't transition levels. The nearest atoms needn't all be bonded.", "host_band_edges_on_r²SCAN's_structure_with_the_mean_potentials_aligned": {"r²SCAN": {"valence_band_top_eV": 0.0, "conduction_band_bottom_eV": 1.76}, "HSE06": {"valence_band_top_eV": -0.96, "conduction_band_bottom_eV": 2.07}}, "host_static_permittivity_in_r²SCAN_principal_values": [9.4, 9.4, 13.0], "r²SCAN": {"moments_and_shares": "within VASP's atomic spheres", "nearest_atoms_of_the_replaced_atom_Å": {"O": [1.97, 1.99, 1.99, 1.99]}, "by_charge": {"+3": {"nearest_atoms_Å": {"O": [1.73, 1.73, 1.74, 1.81]}, "guest_off_its_site_Å": 0.12, "largest_move_of_a_host_atom_Å": 0.28, "the_cell's_moment_μB": 2, "moment_on_the_guest_μB": 1.92, "highest_filled_orbital": {"eV": -0.34, "percent_on_the_guest": 0}, "lowest_empty_orbital": {"eV": 1.02, "percent_on_the_guest": 57}}, "+2": {"nearest_atoms_Å": {"O": [1.83, 1.85, 1.85, 1.86, 2.09]}, "guest_off_its_site_Å": 0.18, "largest_move_of_a_host_atom_Å": 0.29, "the_cell's_moment_μB": 3, "moment_on_the_guest_μB": 2.81, "highest_filled_orbital": {"eV": 0.17, "percent_on_the_guest": 44}, "lowest_empty_orbital": {"eV": 1.09, "percent_on_the_guest": 59}}, "+1": {"nearest_atoms_Å": {"O": [1.9, 1.97, 1.98, 1.98, 2.06]}, "guest_off_its_site_Å": 0.18, "largest_move_of_a_host_atom_Å": 0.28, "the_cell's_moment_μB": 4, "moment_on_the_guest_μB": 3.67, "highest_filled_orbital": {"eV": 0.61, "percent_on_the_guest": 52}, "lowest_empty_orbital": {"eV": 2.02, "percent_on_the_guest": 63}}, "0": {"nearest_atoms_Å": {"O": [2.03, 2.06, 2.06, 2.06, 2.42]}, "guest_off_its_site_Å": 0.02, "largest_move_of_a_host_atom_Å": 0.08, "the_cell's_moment_μB": 5, "moment_on_the_guest_μB": 4.46, "highest_filled_orbital": {"eV": 1.68, "percent_on_the_guest": 71}, "lowest_empty_orbital": {"eV": 2.74, "percent_on_the_guest": 1}}}}, "HSE06": {"moments_and_shares": "Hirshfeld's and Voronoi's, in our DFT code", "nearest_atoms_of_the_replaced_atom_Å": {"O": [1.98, 2.0, 2.0, 2.0]}, "by_charge": {"+3": {"nearest_atoms_Å": {"O": [1.7, 1.7, 1.71, 1.78]}, "guest_off_its_site_Å": 0.07, "largest_move_of_a_host_atom_Å": 0.32, "the_cell's_moment_μB": 2, "moment_on_the_guest_μB": 1.89, "highest_filled_orbital": {"eV": -0.29, "percent_on_the_guest": 0}, "lowest_empty_orbital": {"eV": 2.7, "percent_on_the_guest": 49}}, "+2": {"nearest_atoms_Å": {"O": [1.81, 1.83, 1.84, 1.84, 2.08]}, "guest_off_its_site_Å": 0.19, "largest_move_of_a_host_atom_Å": 0.32, "the_cell's_moment_μB": 3, "moment_on_the_guest_μB": 2.82, "highest_filled_orbital": {"eV": 0.04, "percent_on_the_guest": 25}, "lowest_empty_orbital": {"eV": 2.57, "percent_on_the_guest": 54}}, "+1": {"nearest_atoms_Å": {"O": [1.89, 1.97, 1.97, 1.98, 2.05]}, "guest_off_its_site_Å": 0.18, "largest_move_of_a_host_atom_Å": 0.29, "the_cell's_moment_μB": 4, "moment_on_the_guest_μB": 3.67, "highest_filled_orbital": {"eV": 0.31, "percent_on_the_guest": 30}, "lowest_empty_orbital": {"eV": 3.62, "percent_on_the_guest": 59}}, "0": {"nearest_atoms_Å": {"O": [2.04, 2.06, 2.06, 2.06, 2.44]}, "guest_off_its_site_Å": 0.03, "largest_move_of_a_host_atom_Å": 0.07, "the_cell's_moment_μB": 5, "moment_on_the_guest_μB": 4.54, "highest_filled_orbital": {"eV": 1.37, "percent_on_the_guest": 56}, "lowest_empty_orbital": {"eV": 4.05, "percent_on_the_guest": 1}}}}, "DD-RSH-CAM": {"moments_and_shares": "Hirshfeld's and Voronoi's, in our DFT code", "nearest_atoms_of_the_replaced_atom_Å": {"O": [1.99, 2.0, 2.0, 2.0]}, "by_charge": {"+5": {"is_settled": false, "nearest_atoms_Å": {"O": [1.71, 1.73, 1.73, 1.77]}, "guest_off_its_site_Å": 0.11, "largest_move_of_a_host_atom_Å": 0.42, "the_cell's_moment_μB": 4, "moment_on_the_guest_μB": 2.63, "highest_filled_orbital": {"eV": -0.04, "percent_on_the_guest": 0}, "lowest_empty_orbital": {"eV": 3.58, "percent_on_the_guest": 39}}, "+2": {"is_settled": false, "nearest_atoms_Å": {"O": [1.82, 1.83, 1.84, 1.84, 2.07]}, "guest_off_its_site_Å": 0.2, "largest_move_of_a_host_atom_Å": 0.34, "the_cell's_moment_μB": 3, "moment_on_the_guest_μB": 3.15, "highest_filled_orbital": {"eV": -0.14, "percent_on_the_guest": 3}, "lowest_empty_orbital": {"eV": 3.81, "percent_on_the_guest": 48}}, "+1": {"is_settled": false, "nearest_atoms_Å": {"O": [1.9, 1.96, 1.97, 1.97, 2.05]}, "guest_off_its_site_Å": 0.18, "largest_move_of_a_host_atom_Å": 0.3, "the_cell's_moment_μB": 4, "moment_on_the_guest_μB": 3.77, "highest_filled_orbital": {"eV": 0.0, "percent_on_the_guest": 12}, "lowest_empty_orbital": {"eV": 5.43, "percent_on_the_guest": 11}}, "0": {"is_settled": false, "nearest_atoms_Å": {"O": [2.06, 2.07, 2.07, 2.07, 2.44]}, "guest_off_its_site_Å": 0.03, "largest_move_of_a_host_atom_Å": 0.08, "the_cell's_moment_μB": 5, "moment_on_the_guest_μB": 4.63, "highest_filled_orbital": {"eV": 0.84, "percent_on_the_guest": 38}, "lowest_empty_orbital": {"eV": 5.52, "percent_on_the_guest": 1}}}}}, "structure": {"host": {"relaxed_in": "r²SCAN", "relaxed_by": "our DFT code", "cell": {"a": 3.311, "c": 25.765}, "sites": [["Zn", "3a", 0, 0, 0], ["In", "3a", 0, 0, 0.2157], ["Ga", "3a", 0, 0, 0.4317], ["O", "3a", 0, 0, 0.0977], ["O", "3a", 0, 0, 0.3553], ["O", "3a", 0, 0, 0.5074], ["O", "3a", 0, 0, 0.9235]], "starting_structure": "a calculated one from the Materials Project"}, "defect_in_r²SCAN": {"supercell_vectors_Å": [[-4.966, -8.601, 0.0], [4.966, -8.601, 0.0], [-1.655, -4.779, 8.588]], "the_16_nearest_atoms_from_the_guest_by_charge_Å": {"+3": [["O", -1.49, -0.84, 0.27], ["O", -0.01, 1.71, 0.28], ["O", 1.49, -0.86, 0.3], ["O", 0.01, 0.0, -1.81], ["O", 0.0, 0.0, 2.17], ["Ga", 0.0, 1.91, 2.53], ["Ga", -1.66, -0.95, 2.54], ["Ga", 1.66, -0.96, 2.54], ["Zn", 1.64, -2.93, -0.15], ["Zn", 3.36, 0.04, -0.15], ["Zn", 1.73, 2.89, -0.09], ["Zn", -1.64, -2.95, -0.09], ["Zn", -3.39, 0.05, -0.15], ["Zn", -1.74, 2.91, -0.14], ["In", 0.0, 1.93, -3.09], ["In", -1.67, -0.97, -3.09]], "+2": [["O", 1.56, -0.91, 0.31], ["O", -1.53, -1.0, 0.29], ["O", 0.09, 1.83, 0.29], ["O", 0.01, -0.01, -1.86], ["O", 0.01, -0.01, 2.09], ["Ga", 0.05, 1.92, 2.41], ["Ga", -1.64, -1.01, 2.41], ["Ga", 1.69, -0.98, 2.41], ["Zn", -1.66, 2.88, -0.18], ["Zn", -3.32, -0.01, -0.18], ["Zn", 3.37, 0.01, -0.19], ["Zn", 1.67, -2.93, -0.19], ["Zn", 1.76, 2.88, -0.16], ["Zn", -1.61, -2.97, -0.16], ["In", 0.04, 1.9, -3.15], ["In", -1.63, -0.99, -3.15]], "+1": [["O", 0.0, 0.0, -1.9], ["O", -1.68, -0.96, 0.35], ["O", 0.0, 1.94, 0.35], ["O", 1.69, -0.97, 0.36], ["O", 0.01, 0.0, 2.06], ["Ga", -1.68, -0.97, 2.36], ["Ga", 0.01, 1.95, 2.36], ["Ga", 1.7, -0.97, 2.36], ["Zn", 1.65, -2.9, -0.19], ["Zn", -1.66, -2.9, -0.16], ["Zn", 3.34, 0.03, -0.19], ["Zn", 1.69, 2.89, -0.16], ["Zn", -3.35, 0.02, -0.19], ["Zn", -1.69, 2.9, -0.19], ["In", 0.01, 1.93, -3.16], ["In", -1.66, -0.96, -3.16]], "0": [["O", 0.0, 0.01, -2.03], ["O", -1.72, -0.98, 0.56], ["O", 1.72, -0.99, 0.55], ["O", 0.0, 1.99, 0.56], ["O", 0.0, 0.0, 2.42], ["Ga", -1.66, -0.96, 2.52], ["Ga", 1.67, -0.95, 2.52], ["Ga", 0.0, 1.93, 2.51], ["Zn", -1.66, -2.88, -0.02], ["Zn", 1.66, -2.88, -0.03], ["Zn", -3.32, 0.01, -0.03], ["Zn", -1.66, 2.88, -0.03], ["Zn", 1.67, 2.88, -0.02], ["Zn", 3.33, 0.01, -0.03], ["In", 1.66, -0.95, -3.06], ["In", -1.66, -0.95, -3.07]]}}}, "notes": {"on all the methods": ["Charges from +5 to −1 were calculated, in a supercell of 63 atoms whose images lie 9.9 Å apart. There, at one mean-value k-point, away from Γ, VASP relaxed 62 defect structures with PBEsol, and then, with r²SCAN, the best at each charge that the defect held. A relaxation stops, often at its first step in the second functional, once it is predicted to gain under 4 meV more in the first or 8 meV in the second (16 after its first step), and that gain is counted. One that runs out of steps may have up to 50 meV left. The size correction (after Kumagai and Oba) uses a static permittivity of 9.4 to 13.0 by axis. Of the structures in PBEsol, 16 began from random distortions, at charges of +3, +2, +1 and 0. Where PBEsol left other forms near the best there, the lowest few were relaxed in r²SCAN too. Last, three in PBEsol began from the best structure of a nearby charge. That stage found no clearly lower state that is counted.", "Only the nearest neighbours are listed, so longer bonds may be left out.", "Every value leaves out spin–orbit coupling, which in r²SCAN narrows the host's gap by 0.02 eV (1%).", "The host was relaxed with its symmetry kept. On a coarser k-mesh that both codes took, VASP's gap with the supercell's PAW files differs from our DFT code's in HSE06 by −0.051 eV (−1.7%), and in DD-RSH-CAM by −0.065 eV (−1.5%). The conduction-band bottom is set by our DFT code's gap, so depths below it from VASP's cells would change by as much against VASP's own.", "DD-RSH-CAM's share of exact exchange comes from the electronic permittivity in r²SCAN, and wasn't made self-consistent. Fitted to the screening in the random-phase approximation on r²SCAN's bands, its inverse range is 1.45 Å⁻¹.", "The search can still miss a lower structure. In 91 settled defects of a random sample, twelve further random starting structures at each charge that they held lowered the least energy at some Fermi level by over 0.1 eV in 11, in r²SCAN's first supercell. The median of those falls was 0.4 eV (17% of the gap), and the largest 1.9 eV. Counting unstable charges too, 27 of 424 states fell by over 0.1 eV. This record's values include no such further random structures.", "To scale any error here, 0.1 eV is 3.3% of this crystal's gap in HSE06. The tests and other runs of ours that the methods' notes cite mostly used earlier builds of the programs."], "on r²SCAN": ["Aligned by the mean electrostatic potential, HSE06's valence-band top lies 0.96 eV below r²SCAN's, and its conduction-band bottom 0.32 eV above r²SCAN's, whose gap is 1.76 eV with the supercell's settings. Unless it is said below, a deep level stays put while those edges move, so its depth changes by that edge's shift.", "With r²SCAN, VASP also relaxed the states that are stable or nearly so in a larger supercell, of 175 atoms whose images lie 12.8 Å apart, and corrected them likewise. That changed their energies by −0.18 eV at +3, −0.03 eV at +2, −0.01 eV at +1 and 0.00 eV at 0. The results include those changes, while the structures and the relaxation that follows a capture are the first cell's. Any other charge takes the change of the nearest one that was repeated. Counting from the valence-band top, the first cell alone gave (+3/+2) at 0.71 eV; (+2/+1) at 1.22 eV; (+1/0) at 2.52 eV. A still larger cell might move (+3/+2) by up to as much again, either way.", "At a charge of +3, with two unpaired electrons and 93% of the atoms' spin on one Mn, it has 4 O at 1.73 to 1.81 Å, where Zn had 4 O at 1.99 Å. At a charge of +2, with three unpaired electrons and 93% of the atoms' spin on one Mn, it has 5 O at 1.83 to 2.09 Å, where Zn had 4 O at 1.99 Å. At a charge of +1, with four unpaired electrons and 93% of the atoms' spin on one Mn, it has 5 O at 1.90 to 2.06 Å, where Zn had 4 O at 1.99 Å. At a charge of 0, with five unpaired electrons and 95% of the atoms' spin on one Mn, it has 5 O at 2.03 to 2.42 Å, where Zn had 5 O at 1.97 to 2.52 Å.", "These energies put the crystal 22 meV per atom above its competing phases of other formulas, which is within the functional's error, so it is taken as level with them, which narrows the chemical potentials' range or fixes them.", "At a charge of +2 the defect can capture an electron from the conduction-band bottom, which frees 1.80 eV. The atoms then move, by 1.9 amu^½ Å in mass-weighted distance, and give 1.05 eV to phonons, so the emission peaks at 0.74 eV. Of that relaxation, 0.29 eV is the correction for the cell's size, mostly for the ions' polarisation beyond it. The motion and its forces are only those within the cell. By the forces that set off that motion, the phonons' mean energy is 68 meV, and so the Huang–Rhys factor is 16. That makes the band 0.63 eV wide at half its height in the cold, and 0.68 eV at 300 K. The two states' parabolas cross 0.13 eV up, which is the classical barrier to capture without light. Any error in HSE06's gap passes into these energies. Stiff modes rule the phonons' mean energy, so the Huang–Rhys factor is a lower bound. This isn't the light of a transition within Mn's own d or f shells, which wasn't calculated. In our tests of an earlier version of this method in GaN, emission peaks were 0.15 to 0.9 eV too low, or 4 to 26% of its gap.", "Where Mn has a partly filled d or f shell, its levels are less sure, since r²SCAN misplaces such a shell. At a charge of +5 a state with four unpaired electrons lay lowest in PBEsol, but had some of its charge in a band. So the one that was kept, with no unpaired electrons, may be an excited state, and that charge more stable than it seems.", "No formation energy is given at a charge of +5, where the spin that lay lowest in PBEsol had some of its charge in a band, so that the one that was kept may be an excited state.", "O₂ is taken as no richer than at 1000 K and 1 bar, and all else is at 0 K. With the Fermi level less than 2.45 eV above the valence-band top its energy is below zero, so it would form until it had pushed the Fermi level back.", "The size correction reaches 1.9 eV in the first supercell, so the energy at a charge of +3 is less sure. The level (+3/+2) lies inside r²SCAN's own valence band, and would leave the gap if it moved with that edge to HSE06's. HSE06 often makes so wide a gap too narrow, by a few tenths of an eV or, in the widest, by over 2 eV, so levels may lie further from one edge or both than is given, and one just inside the true gap may be missed. The edges' error also passes into the formation energies of charged states, and of those with a shallow or localised carrier.", "The chemical potentials rest on energies at 0 K in r²SCAN, by our DFT code, of the elements, the host and any competing phases, each relaxed within its symmetry and searched for lower magnetic states in small cells. Those phases were picked from lists of known and predicted crystals by earlier calculations and learned potentials' estimates, so one may have been missed. Unmeasured cells that seem to be only the host with a little of the guest weren't counted.", "The potentials depend on a compound of which our lists have no measured structure. If it isn't really so stable, the defect would usually cost less."], "on HSE06": ["Our DFT code then relaxed the perfect cell and seven of the defect's structures in HSE06, on the same lattice. The perfect cell's atoms moved by up to 0.01 Å, which gained 0.02 eV, and the defect's structures were given the same moves beforehand. The valence-band top and the gap of 3.06 eV are HSE06's by our DFT code for the crystal's own cell, whose atoms were relaxed likewise, but on a k-mesh and with its symmetry kept. That widened the gap by 0.03 eV.", "At each structure's end our DFT code searched for a lower electronic state, with the net spin free. The atoms were held in that search, so it can miss a state that is lower only once they have moved. For the states that count it found none more than 0.03 eV lower.", "At a charge of +5 the defect was also relaxed from the structure and spin that it has in DD-RSH-CAM, which gave the state that counts, whose gain on relaxing is from there.", "With r²SCAN, VASP also relaxed the states that are stable or nearly so in a larger supercell, of 175 atoms whose images lie 12.8 Å apart, and corrected them likewise. That changed their energies by −0.18 eV at +3, −0.03 eV at +2, −0.01 eV at +1 and 0.00 eV at 0. HSE06 wasn't run in that cell, and its energies at those charges are given the same changes. A still larger cell might move a level by up to as much again, either way. Any other charge takes the change of the nearest one that was repeated.", "As the Fermi level rises through the gap, the defect's charge goes from +3 to +2, then +1, then 0. (+3/+2) lies 0.51 eV above the valence-band top and 2.55 eV below the conduction-band bottom. (+2/+1) lies 0.74 eV above the valence-band top and 2.32 eV below the conduction-band bottom. (+1/0) lies 2.21 eV above the valence-band top and 0.85 eV below the conduction-band bottom. No negative state was found to be stable in the gap.", "Counting from the valence-band top, the study from r²SCAN's energies, in HSE06's gap of 3.03 eV on r²SCAN's structure, has (+3/+2) at 0.86 eV; (+2/+1) at 1.23 eV; (+1/0) at 2.53 eV.", "At a charge of +3, with two unpaired electrons and 92% of the atoms' spin on one Mn, it has 4 O at 1.70 to 1.78 Å, where Zn had 4 O at 1.99 Å. At a charge of +2, with three unpaired electrons and 92% of the atoms' spin on one Mn, it has 5 O at 1.81 to 2.08 Å, where Zn had 4 O at 1.99 Å. At a charge of +1, with four unpaired electrons and 91% of the atoms' spin on one Mn, it has 5 O at 1.89 to 2.05 Å, where Zn had 4 O at 1.99 Å. At a charge of 0, with five unpaired electrons and 91% of the atoms' spin on one Mn, it has 5 O at 2.04 to 2.44 Å, where Zn had 5 O at 1.98 to 2.52 Å.", "The defect's own relaxation in HSE06 gained 0.03 eV at +5, 0.11 eV at +3, 0.04 eV at +2, 0.02 eV at +1 and 0.01 eV at 0.", "At a charge of 0 the defect can capture a hole from the valence-band top, which frees 2.21 eV. The atoms then move, by 2.5 amu^½ Å in mass-weighted distance, and give 1.43 eV to phonons, so the emission peaks at 0.78 eV. Of that relaxation, 0.35 eV is the correction for the cell's size, mostly for the ions' polarisation beyond it. The motion and its forces are only those within the cell. By the forces that set off that motion, the phonons' mean energy is 55 meV, and so the Huang–Rhys factor is 26. That makes the band 0.66 eV wide at half its height in the cold, and 0.74 eV at 300 K. The two states' parabolas cross 0.11 eV up, which is the classical barrier to capture without light. Any error in HSE06's gap passes into these energies. Stiff modes rule the phonons' mean energy, so the Huang–Rhys factor is a lower bound. This isn't the light of a transition within Mn's own d or f shells, which wasn't calculated. This hybrid's light, as it's calculated here, wasn't checked against measurement.", "Where Mn has a partly filled d or f shell, its levels are less sure, since its starting structures and spins come from semilocal functionals, and a hybrid too can misplace such a shell.", "These further numbers aren't settled. Another state at a charge of +5 isn't counted, since a carrier is held only weakly or loosely, and a distortion that wasn't calculated might trap it. If it is counted, then by HSE06's own states, at +5, +3, +2, +1 and 0, the uncounted state at a charge of +5 misses being stable by 1.62 eV. The energy of so spread a hole depends on the cell. At its one k-point, the perfect crystal's highest filled level lies 0.13 eV below the valence-band top, and the hole gains up to 0.18 eV by exchange with itself.", "The charge +2 is stable by only 0.11 eV, which is within this method's error, so it may not be stable at all. HSE06 often makes so wide a gap too narrow, by a few tenths of an eV or, in the widest, by over 2 eV, so levels may lie further from one edge or both than is given, and one just inside the true gap may be missed."], "on DD-RSH-CAM": ["Our DFT code then relaxed the perfect cell and six of the defect's structures in DD-RSH-CAM, on the same lattice. The perfect cell's atoms moved by up to 0.02 Å, which gained 0.06 eV, and the defect's structures were given the same moves beforehand. The valence-band top and the gap of 4.49 eV are DD-RSH-CAM's by our DFT code for the crystal's own cell, whose atoms were relaxed likewise, but on a k-mesh and with its symmetry kept. That widened the gap by 0.06 eV. DD-RSH-CAM's share of exact exchange falls from 100% at short range to 24% at long range, which is the inverse of the crystal's electronic permittivity, and is half way between at 0.3 Å.", "At a charge of +5 the last holes include some on the host's atoms, up to 5.1 Å from the guest. Their level of 0.72 eV is hardly deeper, if at all, than that of a hole in the perfect crystal, which we estimate at 1.10 eV. So that charge isn't counted. Whether a charge more positive than +2 is stable isn't known.", "At each structure's end our DFT code searched for a lower electronic state, with the net spin free. The atoms were held in that search, so it can miss a state that is lower only once they have moved. For the states that count it found none more than 0.03 eV lower.", "With r²SCAN, VASP also relaxed the states that are stable or nearly so in a larger supercell, of 175 atoms whose images lie 12.8 Å apart, and corrected them likewise. That changed their energies by −0.18 eV at +3, −0.03 eV at +2, −0.01 eV at +1 and 0.00 eV at 0. DD-RSH-CAM wasn't run in that cell, and its energies at those charges are given the same changes. A still larger cell might move a level by up to as much again, either way. Any other charge takes the change of the nearest one that was repeated.", "As the Fermi level rises through the gap, the defect's charge seems to go from +5 to +2, then +1, then 0. (+5/+2) isn't settled: at a charge of +4, a further electron may well be held like the one before it, but this method can't show by how much. Whatever that state's energy, the charges +5 and +3 cross 0.77 eV above the valence-band top and 3.72 eV below the conduction-band bottom. The charge of +2 may not be stable at all, since the state at a charge of +4 may lie lower. (+2/+1) isn't settled, and came out 0.98 eV above the valence-band top and 3.51 eV below the conduction-band bottom. (+1/0) isn't settled, and came out 2.73 eV above the valence-band top and 1.76 eV below the conduction-band bottom. No negative state was found to be stable in the gap.", "Counting from the valence-band top, the study from r²SCAN's energies, in HSE06's gap of 3.0 eV, has (+3/+2) at 0.86 eV; (+2/+1) at 1.23 eV; (+1/0) at 2.53 eV. That puts (+3/+2) 2.16 eV, (+2/+1) 1.80 eV and (+1/0) 0.50 eV below HSE06's conduction-band bottom.", "At a charge of +2, with three unpaired electrons and 92% of the atoms' spin on one Mn, it has 5 O at 1.82 to 2.07 Å, where Zn had 4 O at 2.00 Å. At a charge of +5, with four unpaired electrons and 50% of the atoms' spin on one Mn, it has 4 O at 1.71 to 1.77 Å, where Zn had 4 O at 2.00 Å. At a charge of +1, with four unpaired electrons and 93% of the atoms' spin on one Mn, it has 5 O at 1.90 to 2.05 Å, where Zn had 4 O at 2.00 Å. At a charge of 0, with five unpaired electrons and 93% of the atoms' spin on one Mn, it has 5 O at 2.06 to 2.44 Å, where Zn had 5 O at 1.99 to 2.52 Å.", "The defect's own relaxation in DD-RSH-CAM gained 2.03 eV at +5, 0.09 eV at +3, 0.05 eV at +2, 0.02 eV at +1 and 0.01 eV at 0.", "The following capture's numbers are only for information, and aren't settled, since its level isn't. At a charge of 0 the defect can capture a hole from the valence-band top, which frees 2.73 eV. The atoms then move, by 2.5 amu^½ Å in mass-weighted distance, and give 1.59 eV to phonons, so the emission peaks at 1.13 eV. Of that relaxation, 0.35 eV is the correction for the cell's size, mostly for the ions' polarisation beyond it. The motion and its forces are only those within the cell. By the forces that set off that motion, the phonons' mean energy is 55 meV, and so the Huang–Rhys factor is 29. That makes the band 0.70 eV wide at half its height in the cold, and 0.79 eV at 300 K. The two states' parabolas cross 0.20 eV up, which is the classical barrier to capture without light. Any error in DD-RSH-CAM's gap passes into these energies.", "Where Mn has a partly filled d or f shell, its levels are less sure, since its starting structures and spins come from semilocal functionals, and a hybrid too can misplace such a shell. At a charge of +5 the correction for the cell's size is 3.8 eV. It takes the charge as a point, and hasn't been tested here at so high a charge, so what rests on that state is less sure than usual.", "These further numbers aren't settled. By DD-RSH-CAM's own states, at +5, +3, +2, +1 and 0, (+5/+2) lies 0.72 eV above the valence-band top.", "In our tests on oxides of Zn, Cd or main-group metals, DD-RSH-CAM's gap was usually wider than the measured one, in nine of them by 0.7 eV on average. So this gap may be too wide, and levels may lie nearer one edge or both than is given.", "The search can miss holes that are trapped on separate anions, and the hybrid was given a further start for them only where its notes say so, on one choice of atoms. So a state with several holes may lie lower than any here, by some tenths of an eV or more, which would move or add levels on the valence band's side."]}, "run_times": ["HSE06 single point, with a search for lower states, in our DFT code (63 atoms): 171 s on 8 vCPUs (AMD EPYC).", "HSE06 relaxation, with a search for lower states, in our DFT code, 5 runs (63 atoms): 124 to 1,210 s each on 8 vCPUs (AMD EPYC, Intel Xeon).", "HSE06 band edges of the host in our DFT code (7 atoms): 11 s on 16 vCPUs (AMD EPYC).", "HSE06 relaxation of the host's own cell in our DFT code (7 atoms): 36 s on 8 vCPUs (AMD EPYC).", "HSE06 band edges of the host in our DFT code (7 atoms): 19 s on 8 vCPUs (AMD EPYC).", "HSE06 relaxation, with a search for lower states, in our DFT code (63 atoms): 25 s on one H200.", "HSE06 relaxation, with a search for lower states, in our DFT code, 2 runs (63 atoms): 20 to 26 s each on one H100.", "DD-RSH-CAM single point, with a search for lower states, in our DFT code (63 atoms): 296 s on 8 vCPUs (AMD EPYC).", "DD-RSH-CAM relaxation, with a search for lower states, in our DFT code, 5 runs (63 atoms): 214 to 4,142 s each on 8 vCPUs (AMD EPYC).", "DD-RSH-CAM band edges of the host in our DFT code (7 atoms): 19 s on 16 vCPUs (AMD EPYC).", "DD-RSH-CAM relaxation of the host's own cell in our DFT code (7 atoms): 60 s on 8 vCPUs (AMD EPYC).", "DD-RSH-CAM band edges of the host in our DFT code (7 atoms): 63 s on 8 vCPUs (Intel Xeon).", "DD-RSH-CAM relaxation, with a search for lower states, in our DFT code, 3 runs (63 atoms): 40 to 46 s each on one H100.", "HSE06 single point, with a search for lower states, in our DFT code (63 atoms): 17 s on one H100.", "DD-RSH-CAM single point, with a search for lower states, in our DFT code (63 atoms): 27 s on one H200.", "HSE06 single point of a reference in our DFT code, 2 runs (2 to 29 atoms): 28 to 1,838 s each on 8 vCPUs (AMD EPYC).", "r²SCAN single point, with a search for lower states, in our DFT code, 5 runs (63 atoms): 30 to 96 s each on 8 vCPUs (AMD EPYC).", "r²SCAN single point of a reference in our DFT code, 2 runs (2 to 29 atoms): 6 to 104 s each on 8 vCPUs (AMD EPYC)."]}